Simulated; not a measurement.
{"formula": "Sr2(VO)3(SeO3)5", "space_group": "Pnma", "property": "a calculation that gave no result", "of": "relaxed structure and ground state", "method": {"name": "BEEF-vdW", "program": "VASP 6.6.1", "in_general": "The crystal is relaxed with density functional theory in VASP, a plane-wave PAW code, using BEEF-vdW, a nonlocal van der Waals functional that was trained on molecules, solids and surfaces, with spin. DFT starts from a learned potential's guess (PET-MAD or PET-OMat) where that lies near the starting structure, and from the starting structure too where the guess goes far. A few collinear magnetic orders are tried wherever a moment survives, and the relaxation keeps the starting symmetry unless such an order lowers it. All this is at 0 K, for perfectly ordered crystals, without zero-point energy, spin–orbit coupling or a Hubbard U. VASP gives the energies, forces and stresses, and our own optimiser moves the atoms and the cell, with the stress corrected for the finite cutoff."}, "notes": ["Its times may leave out other runs that it had begun."], "structure": {"relaxed_in": null, "starting_structure": "a measured one from the Crystallography Open Database", "before_relaxation": {"space_group": "Pnma", "cell": {"a": 16.921, "b": 10.644, "c": 9.059}, "sites": [["Sr", "4c", 0.191, 0.25, 0.1143], ["Sr", "4c", 0.2824, 0.25, 0.6449], ["V", "4c", 0.4794, 0.25, 0.5207], ["V", "8d", 0.1593, 0.5076, 0.4694], ["Se", "4c", 0.0628, 0.25, 0.6036], ["Se", "8d", 0.0471, 0.0187, 0.1825], ["Se", "8d", 0.1854, 0.5195, 0.8214], ["O", "4c", 0.044, 0.25, 0.7813], ["O", "4c", 0.4323, 0.25, 0.368], ["O", "8d", 0.0604, 0.1154, 0.0331], ["O", "8d", 0.0889, 0.6065, 0.4646], ["O", "8d", 0.0898, 0.6157, 0.1191], ["O", "8d", 0.1215, 0.0827, 0.2831], ["O", "8d", 0.1302, 0.1305, 0.6005], ["O", "8d", 0.2172, 0.5653, 0.6505], ["O", "8d", 0.2394, 0.6199, 0.9219], ["O", "8d", 0.2482, 0.1059, 0.8604]]}}, "notes_on_the_results": {"notes": ["It was stopped before it finished."]}, "run_times": {"this_calculation": ["The learned potential PET-OMat, first guess at the structure, which DFT may not use (112 atoms): 34 s on 4 vCPUs (AMD EPYC).", "VASP, BEEF-vdW single point, 10 runs (112 atoms): from 26 min (4 k-points, light settings) to 5.8 h (18 k-points, spin-polarised) on 32 vCPUs, summing to 17 h.", "The learned potential PET-OMat, finite-difference Hessian to precondition DFT's relaxation (112 atoms): 57 s on 4 vCPUs (AMD EPYC).", "VASP, BEEF-vdW relaxation (112 atoms, 4 k-points, spin-polarised, 5 steps): 5.2 h on 32 vCPUs (AMD EPYC).", "VASP, BEEF-vdW single point with band energies, unfinished (112 atoms, 18 k-points, spin-polarised): 10 h on 32 vCPUs (AMD EPYC).", "Together these used 1037 vCPU-hours."]}}